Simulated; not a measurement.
{"formula": "Sr3ScRhO6", "space_group": "R-3c", "property": "quasiparticle band gap", "method": {"name": "G₀W₀ from r²SCAN, without phonons or spin–orbit coupling, but for the values that name the coupling", "program": "dft", "known_error": "In our tests on nine compounds of Fe, Co, Ni, Ru or Pt without moments, whose gaps are under 3 eV, G₀W₀ from r²SCAN missed the measured gap by 0.25 eV on average, and was usually too wide."}, "notes": ["For the gap with spin–orbit coupling, each band edge is moved as the coupling moves it in r²SCAN.", "Excitons absorb light below this gap: by some tens of meV in a covalent semiconductor, by up to several tenths of an eV in an oxide, and by 1 to 4 eV where molecular ions or separate groups, such as NO₂⁻ or VO₄³⁻, hold them.", "The DFT code gives the quasiparticle levels, and our own scripts extrapolate them in plane waves and k-points and interpolate them onto a denser mesh of k-points.", "Coordinates of k are in the reciprocal axes of the conventional cell."], "values": {"band_gap_eV": 4.35, "gap_type": "indirect, but nearly direct", "valence_top_at": "Γ", "conduction_bottom_at": "near k = (0.4, 0.02, 0.15)", "least_direct_gap_eV": 4.39, "least_direct_gap_at": "Γ", "numerical_error_eV": 0.06, "quasiparticle_weight_at_valence_top": 0.76, "quasiparticle_weight_at_conduction_bottom": 0.77, "gap_between_the_same_states_in_r²SCAN_eV": 2.76, "gap_between_the_same_states_with_bare_exchange_eV": 13.2, "band_gap_with_spin_orbit_eV": 4.35, "least_direct_gap_with_spin_orbit_eV": 4.37}, "structure": {"cell": {"a": 9.681, "c": 11.036}, "sites": [["Sr", "18e", 0.3695, 0, 0.25], ["Sc", "6a", 0, 0, 0.25], ["Rh", "6b", 0, 0, 0], ["O", "36f", 0.0206, 0.1733, 0.381]], "relaxed_in": "r²SCAN", "starting_structure": "a calculated one from the Materials Project"}, "ground_state": {"method": "r²SCAN", "program": "dft", "energy_above_hull_meV_per_atom": 0, "band_gap_eV": 2.76, "magnetic_order": "none"}, "notes_on_the_results": {"notes": ["Other k-points, in another valley or along a flat band, lie so near an edge in energy that whether the gap is direct is too close to tell. Taken at face value, the conduction band is 0.04 eV higher at Γ than at a point near k = (0.4, 0.02, 0.15).", "On 16 k-points, with the screening and the empty bands cut off at 100 eV, G₀W₀'s gap is an unconverged 4.25 eV. Extrapolating the mesh, from 8 and 16 points, changes that by −0.01 eV. Extrapolating the basis, by runs with harder PAW files and cutoffs of up to 260 eV on a coarser mesh, and by a remainder that is fitted to higher cutoffs in small cells, changes it by +0.10 eV. An edge lies between the mesh's points, where the correction is interpolated. The numerical error is about ±0.06 eV, mostly from the basis.", "Spin–orbit coupling changes r²SCAN's gap by under 0.02 eV."]}, "run_times": {"this_property": ["G₀W₀@r²SCAN quasiparticle energies with their ground state, 3 runs (22 atoms): from 18 s (4 k-points, 772 bands, 100 eV screening cutoff) to 30 s (2×2×2 k-mesh, 772 bands, 100 eV screening cutoff) on 4 vCPUs, summing to 71 s.", "G₀W₀@r²SCAN quasiparticle energies with their ground state, 3 runs (22 atoms): from 19 s (16 k-points, 772 bands, 100 eV screening cutoff) to 73 s (4 k-points, 2,937 bands, 260 eV screening cutoff) on 16 vCPUs (AMD EPYC), summing to 1.9 min.", "r²SCAN single point with band energies, 2 runs (22 atoms, 32 k-points): 10 s (bands at 2 k-points) and 13 s (bands at 1 k-point) on 4 vCPUs (AMD EPYC).", "r²SCAN+SOC single point with band energies (22 atoms, 32 k-points, with a search for the band edges over many further k-points): 19 s on 16 vCPUs (AMD EPYC).", "Together these used 42 vCPU-minutes."]}}